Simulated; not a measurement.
{"material": "Fm-3m YP(100) on Fm-3m HfN(100)", "family": "joints between two conductors", "design": {"substrate": "HfN", "film": "YP", "fit": 1}, "method": "One abrupt interface between two stoichiometric slabs in vacuum, at 0 K, with the film strained to the substrate. Indices are on the axes of each space group's standard setting. Each crystal was relaxed beforehand in r²SCAN+rVV10 in VASP. The learned potential PET-MAD ranked its faces and endings, and with D3 chose the arrangement, and but for magnetic metals and some other magnets set the film's thinning and inner displacements and each slab's far face, which DFT holds as they are. r²SCAN+rVV10 in our DFT code (PAW, 480 eV, dipole correction) relaxed up to 6 Å on each side of the interface, and the same atoms of each slab alone, for up to three pairs of endings. The values are those of the pair with the highest work of separation less the cost of its two cuts, which is the potential's less what the bare slabs gain in DFT.", "check_against_measurements": {"summary": "The works were compared with published values for 30 pairs. The 6 pairs of solid elements, whose values rest on estimated surface energies, were 0.27 J/m² off (root mean square), but the 24 of a metal on a carbide, nitride or boride, mostly measured as liquid drops and then raised by 28% (the median by which the solid metals' calculated surface energies exceed their liquids' measured surface tensions), were 1.3 J/m² too high on average, and their differences hardly beat predicting none (1.15 against 1.26 J/m²). The work functions of 41 faces, nearly all of elements, were 0.31 eV off, and 0.11 eV too low on average. Works between other compounds, and the distance, are unchecked. About a fifth of the library was added after this comparison: most of its magnets, ordered alloys and semimetals, every crystal of over 24 atoms, and those with Pr, Nd or a noble gas.", "properties": {"work of separation": {"bar": "missed, with an error in a change of 1.18 J/m², against a bar of 0.45 and 1.44 for predicting no change", "least_change_taken_as_resolved": "1.45 J/m²"}, "contact potential": {"bar": "missed, with an error in a change of 0.41 eV, against a bar of 0.30 and 0.82 for predicting no change", "least_change_taken_as_resolved": "0.45 eV"}}}, "warnings": ["Nothing tests how far the two crystals would react in time, or whether this interface could be grown. Other faces, endings or oxygen contents can give very different values."], "caution": "Some of these results are doubtful; see the notes after them.", "substrate": {"formula": "HfN", "space_group": "Fm-3m", "lattice_lengths_A": [4.514, 4.514, 4.514], "face": "(100)", "cells_in_the_ending": 1, "outer_planes_before_relaxing": "HfN, HfN at 2.3 Å", "on_the_relaxed_bare_face": "each element's outermost atom lies at a depth of 0.0 Å for N and 0.2 Å for Hf", "bare_work_function_eV": 2.17}, "film": {"formula": "YP", "space_group": "Fm-3m", "lattice_lengths_A": [5.67, 5.67, 5.67], "face": "(100)", "cells_in_the_ending": 1, "outer_planes_before_relaxing": "YP, YP at 2.8 Å", "on_the_relaxed_bare_face": "each element's outermost atom lies at a depth of 0.0 Å for P and 0.1 Å for Y", "note": "The lattice lengths are the unstrained crystal's, and the bare levels the strained film's.", "bare_work_function_eV": 4.07}, "fit": "5 cells of YP(100) on 8 of HfN(100), with [031] along [001], in 81.5 Å² and 146 atoms; the film is strained by +0.7% and +0.7% in the plane and +0.1% along its normal", "values": {"work_of_separation_J_per_m2": 1.34, "shortest_distance_across_A": 2.69, "contact_potential_eV": 1.91}, "standard_errors": {}, "definitions": {"work_of_separation_J_per_m2": "The energy to part the interface into two relaxed slabs, with the film still strained.", "shortest_distance_across_A": "The shortest distance between an atom of the substrate and one of the film.", "contact_potential_eV": "The film's work function less the substrate's, on the bare faces that join."}, "search": ["the learned potential PET-MAD, with D3's dispersion, relaxed 32 placings, and has a work of separation of 1.14 J/m² for this one", "HfN ends, before relaxing and in one cell of its face, in HfN, HfN at 2.3 Å", "YP ends, before relaxing and in one cell of its face, in YP, YP at 2.8 Å"], "other_endings": [], "bonding": "shortest distance across 2.69 Å (P–Hf, the film's atom first); contacts within 1.17 times their covalent radii and 0.7 Å of both atoms' shortest: P–Hf 7.4 per nm² at 2.69–3.07 Å, Y–N 2.5 per nm² at 2.87–2.88 Å, Y–Hf 7.4 per nm² at 3.30–3.50 Å", "structure": {"cell_A": [[6.384, 6.384, 0.0], [-6.384, 6.384, 0.0], [0.0, 0.0, 40.32]], "symbols": "Hf N Hf N Hf N Hf N Hf N Hf N Hf N Hf N Hf N Hf N Hf N Hf N Hf N Hf N Hf N Hf N Hf N Hf N Hf N Hf N Hf N Hf N Hf N Hf N Hf N Hf N Hf N Hf N Hf N Hf N Hf N Hf N Hf N Hf N Hf N Hf N Hf N Hf N Hf N Hf N Hf N Hf N Hf N Hf N Hf N Hf N Hf N Hf N Y P Y P Y P Y P Y P Y P Y P Y P Y P Y P Y P Y P Y P Y P Y P Y P Y P Y P Y P Y P Y P Y P Y P Y P Y P", "substrate_atoms": 96, "positions_from_the_learned_potential_A": [[-1.59, 4.79, 7.57], [-3.19, 3.19, 7.37], [-3.19, 3.19, 9.73], [-1.59, 4.79, 9.71], [-1.6, 4.79, 11.98], [-3.19, 3.19, 11.98], [3.19, 9.57, 14.23], [-1.6, 4.79, 14.17], [-1.56, 4.81, 16.4], [-3.17, 3.19, 16.48], [-3.14, 3.23, 18.56], [-1.63, 4.85, 18.59], [-1.59, 7.98, 7.57], [-3.19, 6.38, 7.37], [-3.19, 6.38, 9.73], [-1.59, 7.98, 9.71], [-1.6, 7.98, 11.98], [-3.19, 6.38, 11.98], [-3.2, 6.4, 14.23], [-1.6, 7.98, 14.2], [-1.62, 8.01, 16.46], [-3.22, 6.39, 16.48], [-3.25, 6.35, 18.57], [-1.69, 7.96, 18.69], [-4.78, 7.98, 7.57], [-6.38, 6.38, 7.37], [-6.38, 6.38, 9.73], [-4.78, 7.98, 9.71], [1.6, 1.6, 11.98], [0.0, 0.0, 11.98], [6.37, 6.38, 14.26], [1.6, 1.6, 14.2], [1.56, 1.63, 16.47], [0.0, 12.75, 16.56], [0.07, 12.7, 18.76], [1.54, 1.59, 18.7], [1.6, 4.79, 7.57], [0.01, 3.19, 7.37], [0.0, 3.19, 9.73], [1.6, 4.79, 9.71], [1.6, 4.79, 11.98], [0.0, 3.19, 11.98], [0.01, 3.2, 14.26], [1.6, 4.79, 14.25], [1.61, 4.81, 16.56], [-0.0, 3.22, 16.56], [-0.07, 3.27, 18.76], [1.56, 4.86, 18.91], [1.6, 7.98, 7.57], [0.01, 6.38, 7.37], [0.0, 6.38, 9.73], [1.6, 7.98, 9.71], [1.6, 7.98, 11.98], [0.0, 6.38, 11.98], [0.01, 6.39, 14.25], [1.6, 7.98, 14.2], [1.61, 7.96, 16.46], [0.0, 6.41, 16.57], [-0.05, 6.46, 18.76], [1.68, 8.0, 18.67], [-4.78, 4.79, 7.57], [0.01, 9.58, 7.37], [0.0, 9.57, 9.73], [-4.78, 4.79, 9.71], [-4.79, 4.79, 11.98], [-0.0, 9.58, 11.98], [-0.01, 9.58, 14.25], [-4.79, 4.79, 14.17], [1.56, 11.15, 16.4], [-0.01, 9.55, 16.57], [0.04, 9.5, 18.77], [1.63, 11.11, 18.6], [-1.59, 11.17, 7.57], [-3.19, 9.58, 7.37], [-3.19, 9.57, 9.73], [-1.59, 11.17, 9.71], [4.79, 4.79, 11.98], [3.19, 3.19, 11.98], [3.19, 3.21, 14.27], [4.79, 4.79, 14.25], [-1.62, 11.15, 16.56], [3.17, 3.2, 16.6], [3.12, 3.15, 18.91], [-1.56, 11.11, 18.92], [-1.59, 1.6, 7.57], [3.2, 6.38, 7.37], [3.19, 6.38, 9.73], [-1.59, 1.6, 9.71], [-1.6, 1.6, 11.98], [3.19, 6.38, 11.98], [3.19, 6.37, 14.27], [-1.6, 1.6, 14.2], [4.81, 7.95, 16.46], [3.21, 6.38, 16.6], [3.26, 6.44, 18.9], [-1.55, 1.61, 18.7], [0.01, 1.62, 32.83], [-5.09, 5.45, 32.95], [-5.09, 5.45, 30.11], [0.01, 1.62, 30.08], [0.01, 1.62, 27.27], [-5.09, 5.45, 27.27], [-5.12, 5.48, 24.45], [0.01, 1.62, 24.49], [0.01, 1.62, 21.83], [-5.09, 5.57, 21.5], [-2.54, 6.73, 32.83], [-1.26, 4.18, 32.95], [-1.26, 4.17, 30.11], [-2.54, 6.73, 30.08], [-2.54, 6.73, 27.27], [-1.26, 4.17, 27.27], [-1.24, 4.15, 24.45], [-2.53, 6.72, 24.47], [-2.47, 6.74, 21.81], [-1.27, 4.06, 21.5], [-1.26, 10.56, 32.83], [0.01, 8.01, 32.95], [0.01, 8.0, 30.11], [-1.27, 10.56, 30.08], [-1.26, 10.56, 27.27], [0.01, 8.0, 27.27], [0.01, 8.01, 24.44], [-1.25, 10.57, 24.41], [-1.3, 10.72, 21.62], [0.01, 8.01, 21.4], [2.57, 9.28, 32.83], [3.84, 6.73, 32.95], [3.84, 6.73, 30.11], [2.56, 9.28, 30.08], [2.57, 9.28, 27.27], [3.84, 6.73, 27.27], [3.81, 6.7, 24.46], [2.54, 9.3, 24.47], [2.49, 9.28, 21.82], [3.72, 6.76, 21.6], [1.29, 5.45, 32.83], [2.57, 2.9, 32.95], [2.57, 2.9, 30.11], [1.29, 5.45, 30.08], [1.29, 5.45, 27.27], [2.57, 2.89, 27.27], [2.59, 2.92, 24.46], [1.27, 5.44, 24.41], [1.32, 5.29, 21.63], [2.67, 2.87, 21.6]], "relaxed_positions_A": [[-1.59, 4.79, 7.57], [-3.19, 3.19, 7.37], [-3.19, 3.19, 9.73], [-1.59, 4.79, 9.71], [-1.6, 4.79, 11.98], [-3.19, 3.19, 11.98], [3.2, 9.58, 14.25], [-1.59, 4.79, 14.14], [-1.57, 4.82, 16.4], [-3.17, 3.19, 16.54], [-3.14, 3.23, 18.64], [-1.62, 4.84, 18.58], [-1.59, 7.98, 7.57], [-3.19, 6.38, 7.37], [-3.19, 6.38, 9.73], [-1.59, 7.98, 9.71], [-1.6, 7.98, 11.98], [-3.19, 6.38, 11.98], [-3.2, 6.38, 14.25], [-1.6, 7.99, 14.17], [-1.62, 8.01, 16.46], [-3.21, 6.38, 16.54], [-3.25, 6.34, 18.65], [-1.67, 7.97, 18.67], [-4.78, 7.98, 7.57], [-6.38, 6.38, 7.37], [-6.38, 6.38, 9.73], [-4.78, 7.98, 9.71], [1.6, 1.6, 11.98], [0.0, 0.0, 11.98], [6.38, 6.38, 14.27], [1.6, 1.6, 14.17], [1.57, 1.63, 16.45], [0.0, 12.75, 16.6], [0.05, 12.71, 18.78], [1.55, 1.59, 18.68], [1.6, 4.79, 7.57], [0.01, 3.19, 7.37], [0.0, 3.19, 9.73], [1.6, 4.79, 9.71], [1.6, 4.79, 11.98], [0.0, 3.19, 11.98], [-0.0, 3.2, 14.27], [1.6, 4.79, 14.2], [1.62, 4.82, 16.5], [-0.0, 3.22, 16.6], [-0.06, 3.25, 18.78], [1.58, 4.85, 18.86], [1.6, 7.98, 7.57], [0.01, 6.38, 7.37], [0.0, 6.38, 9.73], [1.6, 7.98, 9.71], [1.6, 7.98, 11.98], [0.0, 6.38, 11.98], [-0.0, 6.38, 14.27], [1.59, 7.97, 14.17], [1.62, 7.95, 16.45], [-0.01, 6.41, 16.6], [-0.05, 6.45, 18.8], [1.66, 7.98, 18.66], [-4.78, 4.79, 7.57], [0.01, 9.58, 7.37], [0.0, 9.57, 9.73], [-4.78, 4.79, 9.71], [-4.79, 4.79, 11.98], [0.0, 9.58, 11.98], [0.0, 9.58, 14.27], [-4.8, 4.79, 14.14], [1.56, 11.14, 16.4], [0.0, 9.55, 16.6], [0.05, 9.51, 18.81], [1.61, 11.12, 18.58], [-1.59, 11.17, 7.57], [-3.19, 9.58, 7.37], [-3.19, 9.57, 9.73], [-1.59, 11.17, 9.71], [4.79, 4.79, 11.98], [3.19, 3.19, 11.98], [3.19, 3.2, 14.27], [4.78, 4.79, 14.2], [-1.62, 11.14, 16.51], [3.16, 3.19, 16.64], [3.13, 3.14, 18.95], [-1.58, 11.11, 18.86], [-1.59, 1.6, 7.57], [3.2, 6.38, 7.37], [3.19, 6.38, 9.73], [-1.59, 1.6, 9.71], [-1.6, 1.6, 11.98], [3.19, 6.38, 11.98], [3.19, 6.38, 14.27], [-1.6, 1.59, 14.17], [4.81, 7.94, 16.45], [3.22, 6.39, 16.63], [3.25, 6.44, 18.94], [-1.55, 1.61, 18.67], [0.01, 1.62, 32.86], [-5.1, 5.45, 32.98], [-5.1, 5.45, 30.14], [0.01, 1.62, 30.11], [0.01, 1.62, 27.29], [-5.1, 5.45, 27.29], [-5.12, 5.45, 24.49], [0.01, 1.62, 24.5], [0.01, 1.62, 21.86], [-5.1, 5.56, 21.47], [-2.55, 6.73, 32.86], [-1.27, 4.17, 32.98], [-1.27, 4.17, 30.14], [-2.55, 6.73, 30.11], [-2.55, 6.72, 27.29], [-1.27, 4.17, 27.29], [-1.25, 4.16, 24.49], [-2.54, 6.72, 24.48], [-2.48, 6.74, 21.84], [-1.27, 4.06, 21.48], [-1.27, 10.56, 32.86], [0.01, 8.01, 32.98], [0.01, 8.0, 30.14], [-1.27, 10.56, 30.11], [-1.27, 10.55, 27.29], [0.01, 8.0, 27.29], [0.01, 8.0, 24.48], [-1.26, 10.56, 24.45], [-1.28, 10.68, 21.68], [0.01, 8.0, 21.39], [2.56, 9.28, 32.86], [3.84, 6.73, 32.98], [3.84, 6.73, 30.14], [2.56, 9.28, 30.11], [2.56, 9.28, 27.29], [3.84, 6.72, 27.29], [3.82, 6.69, 24.49], [2.55, 9.29, 24.48], [2.5, 9.26, 21.84], [3.75, 6.75, 21.58], [1.29, 5.45, 32.86], [2.56, 2.9, 32.98], [2.56, 2.9, 30.14], [1.28, 5.45, 30.11], [1.29, 5.45, 27.29], [2.56, 2.89, 27.29], [2.58, 2.92, 24.49], [1.27, 5.45, 24.45], [1.3, 5.31, 21.68], [2.65, 2.87, 21.58]], "largest_force_eV_per_A": 0.054}, "notes_on_the_results": {"warnings": ["YP has few states at its Fermi level, which its faces, strain or doping can therefore move, and it's calculated without spin–orbit coupling."]}, "run_times": ["structure search with the learned potential PET-MAD and D3 (146 atoms): 133 s on 16 vCPUs (AMD EPYC).", "r²SCAN+rVV10 relaxation of a slab in our DFT code, 3 runs (50 to 146 atoms): 54 to 734 s each on 16 vCPUs (Intel Xeon).", "r²SCAN+rVV10 single point of a slab in our DFT code (146 atoms): 712 s on 60 vCPUs (AMD EPYC).", "r²SCAN+rVV10 single point of a slab in our DFT code, 2 runs (50 to 96 atoms): 102 to 795 s each on 16 vCPUs (Intel Xeon)."]}